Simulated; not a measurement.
{"formula": "Ti5TaC6", "space_group": "C2/m", "property": "electric field gradients and quadrupole couplings", "method": {"name": "r²SCAN", "program": "dft", "known_error": "In our tests on 74 crystals, 83 quadrupole couplings of various elements lay typically 10% from the measured ones, and within 25% four times in five, though small ones can be far off."}, "notes": ["The gradients are for atoms at rest. Vzz is the tensor's principal value of largest size. A coupling is the size of eQVzz/h, for the isotope's tabulated quadrupole moment Q (Stone, IAEA, INDC(NDS)-0833, 2021). A site's number counts its element's sites in the structure's order.", "Spin–orbit coupling is left out, which can move the gradients at and beside Ta. In our tests it moved some heavy elements' by next to nothing, and Bi's in Bi₂Se₃ by over half."], "caution": "Some of these results are doubtful; see the notes after them.", "structure": {"cell": {"a": 5.331, "b": 9.233, "c": 5.331, "beta": 109.47}, "sites": [["Ti", "2a", 0, 0, 0], ["Ti", "4g", 0, 0.3323, 0], ["Ti", "4h", 0, 0.1664, 0.5], ["Ta", "2d", 0, 0.5, 0.5], ["C", "4i", 0.2488, 0, 0.7506], ["C", "8j", 0.2489, 0.1673, 0.2487]], "relaxed_in": "r²SCAN", "starting_structure": "a calculated one from the Alexandria database"}, "values": {"sites": {"Ti1": {"Vzz_1e21_V_per_m2": 0.36, "asymmetry": 0.02, "Vzz_axis": "at 85° to its shortest bond (to C)", "isotope": "49Ti", "quadrupole_coupling_size_MHz": 2.16, "highest_NQR_line_MHz": 0.462}, "Ti2": {"Vzz_1e21_V_per_m2": 0.21, "asymmetry": 0.81, "Vzz_axis": "along c", "isotope": "49Ti", "quadrupole_coupling_size_MHz": 1.26, "highest_NQR_line_MHz": 0.25}, "Ti3": {"Vzz_1e21_V_per_m2": -0.24, "asymmetry": 0.27, "Vzz_axis": "at 53° to its shortest bond (to C)", "isotope": "49Ti", "quadrupole_coupling_size_MHz": 1.44, "highest_NQR_line_MHz": 0.306}, "Ta": {"Vzz_1e21_V_per_m2": -0.49, "asymmetry": 0.13, "isotope": "181Ta", "quadrupole_coupling_size_MHz": 37.8, "highest_NQR_line_MHz": 8.08}, "C1": {"Vzz_1e21_V_per_m2": -0.29, "asymmetry": 0.22}, "C2": {"Vzz_1e21_V_per_m2": -0.3, "asymmetry": 0.13}}}, "ground_state": {"method": "r²SCAN", "program": "dft", "energy_above_hull_meV_per_atom": 0, "magnetic_order": "none"}, "notes_on_the_results": {"notes": ["At Ta, C1 and C2, a coarser mesh of k-points may change the gradient by up to a quarter, or by 0.04 × 10²¹ V/m² where it is small.", "Where the asymmetry is near 1, Vzz's sign and axis say little."]}, "run_times": {"this_property": ["r²SCAN single point with electric field gradients, 2 runs (12 atoms): 7 s (768 k-points) and 22 s (12×12×12 k-mesh) on 16 vCPUs (AMD EPYC)."]}}